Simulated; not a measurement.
{"formula": "TiNiSn", "space_group": "F-43m", "property": "relaxed structure and ground state", "method": {"name": "r²SCAN", "program": "dft", "spin_orbit_shift_from": {"band gap": "r²SCAN+SOC", "formation energy": "r²SCAN+SOC"}, "in_general": "The crystal is relaxed with density functional theory in a plane-wave PAW code, using r²SCAN, a meta-GGA functional, with spin. DFT starts from a learned potential's guess (PET-MAD or PET-OMat) where that lies near the starting structure, and from the starting structure too where the guess goes far. A few collinear magnetic orders are tried wherever a moment survives, and the relaxation keeps the starting symmetry unless such an order lowers it. All this is at 0 K, for perfectly ordered crystals, without zero-point energy, spin–orbit coupling, a Hubbard U or long-range dispersion forces."}, "values": {"volume_Å3_per_atom": 17.16, "density_g_per_cm3": 7.27, "formation_energy_eV_per_atom": -0.581, "cohesive_energy_eV_per_atom": 4.78, "band_gap_eV": 0.54, "least_direct_gap_eV": 1.37, "formation_energy_with_spin_orbit_eV_per_atom": -0.581, "band_gap_with_spin_orbit_eV": 0.54, "magnetic_order": "none"}, "structure": {"cell": {"a": 5.905}, "sites": [["Ti", "4a", 0, 0, 0], ["Ni", "4c", 0.25, 0.25, 0.25], ["Sn", "4b", 0.5, 0.5, 0.5]], "relaxed_in": "r²SCAN", "starting_structure": "a calculated one from the Materials Project", "before_relaxation": {"space_group": "F-43m", "cell": {"a": 5.907}, "sites": [["Ti", "4a", 0, 0, 0], ["Ni", "4c", 0.25, 0.25, 0.25], ["Sn", "4b", 0.5, 0.5, 0.5]]}}, "notes_on_the_results": {"notes": ["Relaxed TiNiSn: space group F-43m, 3 atoms in the primitive cell, 17.16 Å³ per atom, 7.27 g/cm³", "Neighbours: Ti has 4 Ni at 2.56 Å and 6 Sn at 2.95 Å. Ni has 4 Ti at 2.56 Å and 4 Sn at 2.56 Å. Sn has 4 Ni at 2.56 Å and 6 Ti at 2.95 Å.", "Formation energy: −0.581 eV per atom, from ω-Ti (space group P6/mmm, lower in r²SCAN than its usual form), ferromagnetic fcc Ni (space group Fm-3m) and grey Sn (space group Fd-3m).", "Magnetism: no moments survive from a start with parallel spins.", "Band gap (r²SCAN): 0.54 eV, indirect, from Γ to X. The least direct gap is 1.37 eV, at a point near k = (0.26, 0.17, 0). Here k is in the reciprocal axes of the conventional cell.", "Band gap in r²SCAN, with spin–orbit coupling: 0.54 eV, against 0.54 eV without it. With it the least direct gap is 1.35 eV.", "In r²SCAN the coupling hardly changes the formation energy."]}, "run_times": {"this_calculation": ["r²SCAN single point, 4 runs (3 atoms): from 2 s (6×6×6 k-mesh) to 13 s (6×6×6 k-mesh, spin-polarised) on 4 vCPUs (Intel Xeon), summing to 23 s.", "r²SCAN relaxation (3 atoms, 7×7×7 k-mesh, 4 steps): 12 s on 4 vCPUs (Intel Xeon).", "r²SCAN single point with band energies, 3 runs (3 atoms, 432 k-points): from 3 s (bands at 28 k-points) to 6 s (bands at 97 k-points) on 4 vCPUs (Intel Xeon), summing to 13 s.", "r²SCAN+SOC single point with band energies (3 atoms, 6×6×6 k-mesh, bands at 10 k-points): 8 s on 4 vCPUs (Intel Xeon).", "Together these used 3.7 vCPU-minutes."]}}